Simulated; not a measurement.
{"formula": "BaPdSi4", "space_group": "C2/m", "property": "Bader charges", "method": {"name": "r²SCAN, with Bader's analysis of the density", "program": "our DFT code", "known_error": "In our tests on over 100 crystals, our DFT code's and VASP's mean charges of an element differed by 0.01 e in the median, and by about 0.3 e at most, in perchlorates, where our DFT code's match a calculation with all the electrons."}, "notes": ["Sites are numbered by element in the order of the structure's list, and are given only where an element's atoms differ by 0.05 e or more.", "A Bader charge is not an oxidation state: in a salt it's usually smaller, and in an alloy it also counts how the atoms share the space.", "Our own script averages the atoms' charges, and gives any maximum of the density on a bond between two like atoms of a non-metal or metalloid to those atoms.", "Electrons between the atoms, as in an electride, count as an atom's unless the density has a maximum there."], "values": {"mean_charges_e": {"Ba": 1.23, "Pd": -0.78, "Si": -0.11}, "charges_of_unlike_sites_e": {"Si1": 0.11, "Si2": -0.37, "Si3": -0.09}, "mean_basin_volumes_Å3": {"Ba": 24.1, "Pd": 22.6, "Si": 19.0}}, "structure": {"cell": {"a": 10.877, "b": 6.078, "c": 8.587, "beta": 120.07}, "sites": [["Ba", "4i", 0.1797, 0, 0.7759], ["Pd", "4i", 0.4715, 0, 0.1998], ["Si", "4g", 0, 0.2325, 0], ["Si", "4i", 0.2176, 0, 0.1879], ["Si", "8j", 0.1379, 0.2039, 0.3701]], "relaxed_in": "r²SCAN", "starting_structure": "a calculated one from the Alexandria database"}, "ground_state": {"method": "r²SCAN", "program": "our DFT code", "energy_above_hull_meV_per_atom": 95, "magnetic_order": "none"}, "run_times": {"this_property": ["Our DFT code, r²SCAN single point with Bader charges (12 atoms, 384 k-points): 14 s on 16 vCPUs (AMD EPYC)."]}}